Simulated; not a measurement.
{"formula": "Zr6BAs2", "space_group": "P-62m", "property": "relaxed structure and formation energy", "method": {"name": "r²SCAN", "program": "dft", "known_error": "On compounds other than oxides and halides in our tests, it missed measured formation enthalpies by 0.06 eV per atom and volumes by 1.6% on average. Its competing phases and elements may have used any of our builds. Put on one zero, their energies agreed within 0.13 meV per atom in nine of ten, but about one magnetic run in fifty ended in another state."}, "notes": ["A learned potential took the relaxation's first steps, and DFT finished it. No distortion of lower symmetry was looked for, except any that an order of spins or orbitals brings, so the crystal may be unstable against one.", "The hull is built from a list of measured and predicted phases of these elements, in the same method. Most of those were relaxed by a learned potential and then loosely by DFT, which in a few left the potential's cell as it was.", "In our tests the cohesive energies of 22 transition metals missed by 0.4 eV per atom on average, and a compound carries its elements' errors in proportion.", "The states at the Fermi level are averaged over about 0.1 eV.", "A label such as Zr1 counts that element's sites, in the structure's order.", "Our list of phases has no other structure of this formula, so none was compared."], "structure": {"cell": {"a": 7.291, "c": 3.671}, "sites": [["Zr", "3f", 0.4053, 0, 0], ["Zr", "3g", 0.7611, 0, 0.5], ["B", "1a", 0, 0, 0], ["As", "2d", "1/3", "2/3", 0.5]], "relaxed_in": "r²SCAN", "before_relaxation": {"source": "a guess, made by putting other elements into a known structure and scaling its cell", "space_group": "P-62m", "cell": {"a": 7.176, "c": 3.778}, "sites": [["Zr", "3f", 0.4107, 0, 0], ["Zr", "3g", 0.7457, 0, 0.5], ["B", "1a", 0, 0, 0], ["As", "2d", "1/3", "2/3", 0.5]]}}, "values": {"formation_energy_eV_per_atom": -0.893, "energy_above_hull_meV_per_atom": 15, "cohesive_energy_eV_per_atom": 6.01, "band_gap_eV": 0.0, "states_at_fermi_level_per_eV_per_atom": 0.24, "unenhanced_sommerfeld_coefficient_mJ_per_K2_per_mol_of_atoms": 0.56, "density_g_per_cm3": 6.96, "volume_Å3_per_atom": 18.78, "magnetic_order": "none", "dimensions_of_bonding": 3, "is_polar": false, "nearest_neighbours_Å": {"Zr–B": 2.53, "Zr–As": 2.84}, "neighbours": {"Zr1": "4 As at 2.88 Å, 1 B at 2.95 Å and 8 Zr (4 at 3.16, 2 at 3.18 and 2 at 3.67 Å)", "Zr2": "2 B at 2.53 Å (93° apart), 2 As at 2.84 Å and 10 Zr (8 at 3.02 to 3.18 and 2 at 3.67 Å) [ZrB₂As₂ tetrahedron, angles 93 to 117°]", "B": "9 Zr (6 at 2.53 and 3 at 2.95 Å)", "As": "9 Zr (3 at 2.84 and 6 at 2.88 Å)"}, "lowest_mixture_of_other_formulas": [{"formula": "Zr3As", "space_group": "P4_2/n", "share_of_atoms": 0.711, "formation_energy_eV_per_atom": -0.834, "structure_is_from": "the Materials Project"}, {"formula": "ZrB2", "space_group": "P6/mmm", "share_of_atoms": 0.167, "formation_energy_eV_per_atom": -1.063, "structure_is_from": "the Materials Project"}, {"formula": "Zr7As4", "space_group": "C2/m", "share_of_atoms": 0.122, "formation_energy_eV_per_atom": -1.126, "structure_is_from": "the Materials Project"}], "energy_above_that_mixture_meV_per_atom": 15}, "notes_on_the_results": {"notes": ["Through its 4 As, Zr1 shares edges with 8 Zr, and corners with 16 Zr (Zr–As–Zr 67 to 140°). Through its 2 As, Zr2 shares edges with 2 Zr, and corners with 12 Zr (Zr–As–Zr 67 to 140°). That count leaves out B.", "The formation energy is relative to ω-Zr (lower in r²SCAN than its usual form), α-rhombohedral B and black As (not its usual form).", "No lower state came from starting with parallel spins."]}, "run_times": {"relaxation_and_ground_state": ["The learned potential PET-MAD, first guess at the structure, which DFT may not use (9 atoms): 9 s on 4 vCPUs (AMD EPYC).", "r²SCAN single point, 5 runs (9 atoms): from 9 s (250 k-points, light settings) to 25 s (250 k-points, spin-polarised, light settings) on 4 vCPUs (Intel Xeon), summing to 93 s.", "r²SCAN relaxation (9 atoms, 250 k-points, 6 steps): 26 s on 4 vCPUs (Intel Xeon).", "r²SCAN single point with band energies (9 atoms, 396 k-points, bands at 132 k-points): 13 s on 16 vCPUs (Intel Xeon).", "Together these used 12 vCPU-minutes."]}}